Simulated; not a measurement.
{"material": "amorphous Fe₈₂.₆B₁₃.₃Si₃.₁Cu₁", "nominal_atomic_percent": {"B": 13.3, "Cu": 1.0, "Fe": 82.6, "Si": 3.1}, "how_its_cells_were_made": "The learned potential PET-OMat-S 1.0 cooled 4 melts of about 98 atoms (starting temperature 2400 to 2800 K) at 66 to 76 K/ps, with its pressure corrected to DFT's, to 45% of their starting temperature, and then to 300 K in a few ps. VASP, in r²SCAN at one k-point, with collinear spin from a ferromagnetic start, then relaxed each glass's atoms and volume at 0 K. So fast a quench leaves more disorder than a real glass has, and the composition may really crystallise or unmix.", "cell": "Number 2 of 4. One cell's values scatter about the glass's.", "atoms_in_the_cell": {"B": 13, "Cu": 1, "Fe": 81, "Si": 3}, "structure": {"method": "A learned potential's quench, relaxed in r²SCAN by VASP.", "cubic_cell_side_angstrom": 10.286, "positions_angstrom": {"B": [[7.96, 1.51, 9.62], [7.96, 7.92, 3.47], [0.53, 3.16, 6.07], [3.27, 0.9, 9.94], [8.67, 0.35, 6.76], [1.27, 3.33, 1.14], [0.91, 9.42, 8.86], [5.38, 1.2, 6.52], [2.26, 9.83, 9.82], [4.22, 3.41, 8.64], [8.4, 5.55, 5.97], [8.98, 4.49, 3.08], [1.39, 9.41, 2.69]], "Cu": [[0.67, 5.39, 2.77]], "Fe": [[0.3, 6.63, 0.52], [4.77, 7.89, 2.1], [4.36, 9.34, 9.78], [1.32, 1.24, 8.85], [8.96, 9.2, 4.95], [6.5, 6.42, 3.18], [0.49, 2.93, 3.07], [4.69, 4.34, 4.51], [6.92, 2.0, 1.06], [5.34, 3.27, 6.96], [10.18, 7.67, 8.54], [5.66, 2.8, 2.94], [2.41, 5.16, 0.93], [0.88, 7.52, 3.94], [2.09, 3.52, 7.46], [9.81, 2.01, 0.28], [7.19, 4.35, 1.77], [8.51, 0.13, 1.08], [6.87, 9.99, 9.66], [1.21, 9.64, 4.88], [7.86, 6.44, 7.78], [4.56, 5.42, 2.26], [6.01, 8.76, 3.98], [0.69, 4.06, 9.44], [0.98, 5.33, 5.49], [7.21, 1.41, 7.66], [10.15, 0.59, 2.93], [2.32, 7.6, 5.94], [4.83, 0.53, 3.58], [8.51, 8.03, 10.11], [5.64, 5.17, 8.59], [5.38, 1.73, 9.46], [9.16, 6.28, 4.17], [5.76, 10.18, 1.5], [3.02, 3.29, 2.57], [8.34, 2.5, 3.02], [6.8, 10.17, 5.71], [1.64, 1.23, 1.22], [7.35, 3.51, 9.43], [3.66, 1.48, 7.79], [9.57, 1.43, 5.19], [7.5, 7.34, 5.4], [8.62, 6.38, 1.89], [2.82, 2.91, 10.04], [9.64, 2.24, 7.68], [2.76, 5.87, 3.86], [8.74, 5.45, 9.71], [3.22, 5.15, 8.98], [7.98, 8.83, 7.52], [3.48, 5.26, 6.38], [6.55, 6.14, 0.46], [4.22, 1.62, 1.36], [3.15, 9.69, 1.51], [5.38, 9.89, 7.82], [6.03, 5.63, 6.25], [9.61, 8.56, 2.46], [4.23, 6.7, 0.11], [7.65, 3.89, 7.02], [7.11, 8.37, 1.63], [4.04, 2.12, 5.25], [2.12, 7.48, 1.87], [0.2, 9.8, 6.97], [4.56, 7.0, 4.84], [2.38, 1.07, 3.62], [2.18, 7.68, 9.54], [9.27, 0.01, 8.97], [7.55, 0.26, 3.32], [9.97, 7.26, 6.24], [6.14, 7.74, 9.02], [6.76, 2.22, 5.11], [4.02, 9.84, 5.73], [5.0, 3.93, 0.46], [1.73, 1.35, 6.23], [9.61, 4.15, 1.16], [9.23, 3.8, 5.06], [9.82, 4.8, 7.41], [7.16, 4.52, 4.38], [3.98, 7.31, 7.82], [0.5, 9.36, 0.6], [3.16, 8.7, 3.77], [2.58, 9.45, 7.61]], "Si": [[2.27, 3.53, 4.85], [1.5, 6.05, 7.75], [5.75, 8.11, 6.52]]}}, "density": {"method": "The volume that VASP's r²SCAN gave after the learned potential's quench.", "known_error": "Against 31 measured amorphous metals it was 3% high on average, and its root-mean-square error in a change was 9%.", "g_per_cm3": 7.34}}